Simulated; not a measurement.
{"formula": "TiV5W2", "space_group": "I4/mmm", "property": "magnetic moments under pressure", "method": {"name": "r²SCAN, from cells of slightly less and more volume with the shape and atoms relaxed, at 0 K", "program": "dft", "known_error": "In our tests of r²SCAN on three strongly magnetic metals, the net moment's fall with pressure was within 12% of the measured one in two of them, but three times too small in YFe₂, and in 29 crystals whose d ln m/d ln V was 1 or more, another meta-GGA found no magnetic order in half, and typically differed by a factor of two in the rest."}, "notes": ["The values leave out spin–orbit coupling.", "The remaining notes are on the crystal's structure and ground state.", "r²SCAN can give a metal moments that are too large, or that the real one lacks, and can choose the wrong order."], "structure": {"cell": {"a": 6.124, "c": 6.127}, "sites": [["Ti", "2a", 0, 0, 0], ["V", "2b", 0, 0, 0.5], ["V", "8f", 0.25, 0.25, 0.25], ["W", "4c", 0, 0.5, 0]], "relaxed_in": "r²SCAN", "starting_structure": "a calculated one from the Alexandria database"}, "values": {"log_moment_slope_with_log_volume": 5.84, "hydrostatic_bulk_modulus_GPa": 198}, "ground_state": {"method": "r²SCAN", "program": "dft", "energy_above_hull_meV_per_atom": 38, "magnetic_order": "ferrimagnetic"}, "notes_on_the_results": {"notes": ["With 2% less and more volume (steps of 0.02 in ln V), and the shape and atoms relaxed, in the same magnetic order, the pressure changes by +4.18 and −3.74 GPa, which is a bulk modulus of 198 GPa. Each 1% of volume changes a by 0.33% and c by 0.34%.", "The integral of the spin density's size, which is 0.45 μB per atom, changes by −9.83% when squeezed and by +13.52% when stretched, so d ln m/d ln V is 5.84. The net moment changes by +0.010 and −0.250 μB per formula unit."]}, "run_times": {"this_property": ["r²SCAN relaxation in a fixed cell, 7 runs (8 atoms, 768 k-points, spin-polarised, 1 step): 8 to 15 s each on 16 vCPUs (AMD EPYC), summing to 78 s."]}}